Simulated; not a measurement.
{"formula": "WSe2", "space_group": "R3m", "property": "electric field gradients and quadrupole couplings", "method": {"name": "r²SCAN+rVV10", "program": "dft", "known_error": "In our tests on 74 crystals, 83 quadrupole couplings of various elements lay typically 10% from the measured ones, and within 25% four times in five, though small ones can be far off."}, "notes": ["The gradients are for atoms at rest. Vzz is the tensor's principal value of largest size. A site's number counts its element's sites in the structure's order.", "Spin–orbit coupling is left out, which can move the gradients at and beside W. In our tests it moved some heavy elements' by next to nothing, and Bi's in Bi₂Se₃ by over half.", "We haven't compared a gradient at W with measurement, so the known error doesn't cover it.", "The remaining notes are on the crystal's structure and ground state.", "The gap in r²SCAN+rVV10 is typically 20 to 30% too narrow, by our tests.", "With spin–orbit coupling a gap in r²SCAN+rVV10 is usually too narrow, so it needn't be nearer the real one than the gap without."], "values": {"sites": {"W": {"Vzz_1e21_V_per_m2": -17.2, "asymmetry": 0.0}, "Se1": {"Vzz_1e21_V_per_m2": -8.69, "asymmetry": 0.0, "Vzz_axis": "along c"}, "Se2": {"Vzz_1e21_V_per_m2": -8.33, "asymmetry": 0.0, "Vzz_axis": "along c"}}}, "structure": {"cell": {"a": 3.302, "c": 19.741}, "sites": [["W", "3a", 0, 0, 0], ["Se", "3a", 0, 0, 0.2491], ["Se", "3a", 0, 0, 0.4177]], "relaxed_in": "r²SCAN+rVV10", "starting_structure": "a calculated one from the Alexandria database"}, "ground_state": {"method": "r²SCAN+rVV10", "program": "dft", "energy_above_hull_meV_per_atom": 0, "magnetic_order": "none"}, "notes_on_the_results": {"notes": ["By Löwdin's projections, Se1's p orbital along the axis of Vzz holds 1.52 electrons, and the two across it 1.38 each on average; Se2's p orbital along the axis of Vzz holds 1.52 electrons, and the two across it 1.38 each on average. These counts move charge from anions to cations, so they compare only between sites with like neighbours, and to about 0.03 electron. In our tests an imbalance of under 0.2 electron followed the gradient poorly."]}, "run_times": {"this_property": ["r²SCAN+rVV10 single point with electric field gradients (3 atoms, 722 k-points): 11 s on 4 vCPUs (Intel Xeon).", "r²SCAN+rVV10 single point (3 atoms, 722 k-points): 7 s on 4 vCPUs (AMD EPYC).", "Together these used 72 vCPU-seconds."]}}